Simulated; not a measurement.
{"formula": "Ni2PdGe2", "space_group": "Pm", "property": "optical response and colour of a metal", "method": {"name": "r²SCAN", "program": "dft", "known_error": "In our tests on 21 metals, its reflectance near 633 nm missed the measured one by 4 percentage points in the median, but by 19 to 28 in copper, TiN and AuAl₂, and in an earlier test by 38 in VN."}, "notes": ["The spectrum is that of independent particles, without local fields or spin–orbit coupling. The free electrons' damping isn't calculated, but taken as 0.1 eV. The transitions between bands are smeared by 0.1 eV, and their lifetimes, which would smooth peaks and dips, are left out.", "A reflectance is a flat surface's at normal incidence, and the colour is that of its mirror reflection in daylight. They and ε are means over polarisations. The film is free-standing and has that mean ε, and the sunlight is AM1.5G. The sphere is far smaller than the wavelength, and a value for a range is a mean over photon energy.", "The lowest plasmon is taken as the first energy at which ε₁ rises through zero with an ε₂ under 2, or under 5 if that zero is sharp. The strongest peak of energy loss can lie far higher. Over 8 eV ε₁ often grazes zero, so the plasmon can be many eV wide, and another zero could have counted. Its energy hasn't been tested against measurement."], "structure": {"cell": {"a": 5.294, "b": 3.671, "c": 6.914, "beta": 95.2}, "sites": [["Ni", "1a", 0, 0, 0], ["Ni", "1a", 0.3352, 0, 0.6652], ["Ni", "1b", 0.0442, 0.5, 0.5023], ["Ni", "1b", 0.5279, 0.5, 0.4096], ["Pd", "1a", 0.5006, 0, 0.0631], ["Pd", "1b", 0.7134, 0.5, 0.799], ["Ge", "1a", 0.2182, 0, 0.3229], ["Ge", "1a", 0.7673, 0, 0.5658], ["Ge", "1b", 0.226, 0.5, 0.8557], ["Ge", "1b", 0.8246, 0.5, 0.1764]], "relaxed_in": "r²SCAN", "starting_structure": "a calculated one from the Alexandria database"}, "values": {"unscreened_plasma_energy_of_free_electrons_eV": 4.37, "least_unscreened_plasma_energy_over_polarisations_eV": 3.58, "polarisation_of_plasmon_and_onset": "in the direction in which the crystal conducts best", "lowest_plasmon_eV": 18.27, "interband_onset_eV": null, "reflectance_percent": {"450 nm": 48, "550 nm": 53, "633 nm": 56, "650 nm": 56}, "permittivity_at_633_nm": {"ε1": -2.5, "ε2": 19}, "interband_ε2": {"0.5 eV": 59, "0.75 eV": 42, "1 eV": 38, "1.25 eV": 29, "1.5 eV": 27, "2 eV": 18, "3 eV": 12, "5 eV": 10}, "plasmonic_quality_−ε1/ε2_at_633_nm": 0.14, "colour_CIELAB": {"L*": 78, "a*": 1, "b*": 6, "C*": 6}, "sunlight_absorbed_by_an_opaque_piece_percent": 41, "daylight_through_a_10_nm_film_percent": 27, "width_of_hyperbolic_range_eV": 0.0, "absorption_of_a_small_sphere_in_water_um2_per_um3": {"400 to 700 nm": 17, "700 to 1350 nm": 5.1}, "mean_interband_ε2_from_800_to_2500_nm": 37}, "ground_state": {"method": "r²SCAN", "program": "dft", "energy_above_hull_meV_per_atom": 92, "magnetic_order": "none"}, "notes_on_the_results": {"notes": ["The free electrons' plasma energy is 4.37 eV (5.1 along b, 4.3 at 39° from a and 3.6 at 44° from c). The plasmon is given for light polarised in the direction in which the crystal conducts best. That polarisation's ε₁ first rises through zero at 3.05 eV, but with an ε₂ of 12 that is too damped to count as a plasmon. The lowest zero that is sharp, or has little loss, is the plasmon at 18.27 eV.", "For light polarised in the direction in which the crystal conducts best, the ε₂ of the transitions between bands is already over 1 at 0.3 eV, the lowest energy that is looked at, so no onset is given. A clear window, in which it stays under 1 just above the plasmon, is looked for only where the plasmon lies under 5 eV.", "At 633 nm, by axis, ε is −6.6 + 19i at 19° from c, −4.4 + 18i along b and 3.4 + 19i at 24° from a. Depending on the polarisation, the reflectance runs from 50 to 60%, a contrast of 10 points.", "The absorption of a small sphere of it in water has no strong, clear peak between 0.5 and 5 eV, but rises to 47 μm² per μm³ by 5 eV. The sphere's plasmon needs ε₁ near −3.5 and a small ε₂.", "From 1.64 eV to 3.18 eV, ε₁ is negative for one polarisation and positive for another, and that is the widest of several such stretches. But to count as hyperbolic it has to be larger in size than ε₂ in both, and no such range is 0.05 eV wide. Within that stretch it comes nearest at 1.96 eV, where ε is −6.5 + 19i at 19° from c and 3.4 + 19i at 24° from a."]}, "run_times": {"this_property": ["r²SCAN single point with independent-particle optics (10 atoms, 432 k-points, 216-point k-mesh for the optics, 157 bands, k·p interpolation between the k-points): 3.6 min on 4 vCPUs (Intel Xeon)."]}}